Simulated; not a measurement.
{"material": "amorphous SiO₂/largely crystalline HfO₂ with an oxide layer of 75% B and 25% Sn", "family": "dipole layers between amorphous silica and largely crystalline hafnia", "design": {"dopant": "Sn", "codopant": "B", "share": 75}, "added_cations_1e14_per_cm2": {"B": 5.44, "Sn": 1.81}, "method": "Learned potentials made this structure. NEP89 quenched the two films, and PET-MAD relaxed them, and then, with every mass set to 25 u, melted the middle of the stack at 5000 K, held it at 3200 K for 4.5 ps, cooled it to 1400 K in 9 ps and then to 100 K, and relaxed it. r²SCAN at 500 eV (PAW, Γ point, dipole correction) then relaxed it for up to 12 steps, towards 0.12 eV/Å. Atoms tagged 0 stayed where the potentials put them, and those tagged 2 moved as one body. The undoped stacks' and crystalline oxides' values were calculated beforehand in the DFT code, with the same PAW files. A threshold shift is the vacuum step of a blank, which is the same stack with a layer of HfO₂, less this stack's.", "check_against_measurements": "This method missed its check: for six elements, differences between mean shifts were 0.32 V off, where 0.25 was allowed and predicting no change gives 0.44. That supports a large change's direction, and not its size. The other quantities are unchecked. No measured shift was compared for B. No measured shift was compared for Sn.", "limits": "There is no silicon channel, gate metal or fixed charge, and the layer was put at the interface by hand. The potentials have no explicit long-range electrostatics. PET-MAD's energies favour large dipoles more than r²SCAN's do, so it probably exaggerates differences between layers. The slab's free faces can set its gap. The melt's height is fixed by an assumed volume for each oxide, which the added thickness mostly repeats.", "note": "This is one small glass. Its step scatters from glass to glass by 0.6 to 1.2 V, depending on the layer, so only the mean of many is a prediction. A state's shares are as the DFT code divides it among the atoms, and another division would give other shares.", "zero_of_the_shifts": "The blank only adds HfO₂ to HfO₂, which should shift nothing, yet its vacuum step lies 0.26 ± 0.05 V from that of the stack with no layer, for an unknown cause. So the zero of these shifts is unsure by about that much, and those from the blank were mostly more negative than the measured ones. This layer's mean shift is negative from the blank and positive from the stack with no layer, so the calculation doesn't show which way it moves a threshold.", "threshold_shift_of_all_cells_V": {"mean": -0.013, "standard_error": 0.08, "cells": 111, "mean_from_the_stack_with_no_layer": 0.24}, "r2SCAN": {"vacuum_step_hafnia_less_silica_eV": -2.061, "slab_gap_eV": 3.844, "highest_filled_state_shares": {"O": 0.97, "Si": 0.03, "Hf": 0.0, "B": 0.0, "Sn": 0.0}, "lowest_empty_state_shares": {"O": 0.52, "Si": 0.0, "Hf": 0.27, "B": 0.01, "Sn": 0.2}, "threshold_shift_V": 1.095, "largest_force_left_eV_per_angstrom": 0.057, "dopants": {"B": {"effective_coordination_number": 2.92, "oxygen_bond_angstrom": 1.361, "share_of_its_oxygens_on_Si": 0.27, "share_of_its_oxygens_on_Hf": 0.53}, "Sn": {"effective_coordination_number": 4.99, "oxygen_bond_angstrom": 2.027, "share_of_its_oxygens_on_Si": 0.2, "share_of_its_oxygens_on_Hf": 0.6}}, "Si_O_Si_bridges": 44, "oxygens_on_one_Si": 8, "O_O_bonds": 0}, "HSE06_on_that_structure": {"vacuum_step_hafnia_less_silica_eV": -2.217, "slab_gap_eV": 4.946}, "structure_from_the_learned_potentials": {"cell_angstrom": [10.5, 10.5, 29.0], "elements": "O Si Si Si O O O Si O O O O O O O Si O O Si Si O O Si O O Si O O Si O Si O Si O Si O O O Si O O O O O Si Si O O O Si O O O O Si O O Si O O O O O Si O Si O Si Si Si O O O O Hf O O O Hf Hf O Hf O Hf Hf O O Hf O O O O Hf O O O O Hf Hf O O O Hf O O Hf O O O O Hf O Hf Hf O O Hf Hf Hf O O O O O O O O O Hf O O Hf Hf Hf Hf O O O O Hf O O O O B B O O O O O O Sn O O Sn O B O B O O O B B", "tags": "000101011001010100111011011100010111100000010000100101010111101011000101121212111112222212121112122222221121222112121211212212111121221211222111111111111111111111111", "positions_angstrom": [[7.743, 0.365, 5.669], [9.655, 6.299, 8.288], [7.18, 1.645, 6.544], [9.575, 8.228, 10.704], [1.966, 5.513, 5.872], [2.67, 3.771, 9.83], [10.245, 7.582, 7.503], [2.607, 9.313, 10.424], [1.657, 0.02, 11.007], [6.762, 8.245, 5.475], [7.498, 1.3, 8.123], [10.042, 1.72, 10.668], [8.402, 5.485, 7.638], [6.208, 9.819, 12.489], [0.429, 5.288, 8.21], [9.096, 2.13, 11.915], [3.124, 0.401, 6.896], [3.268, 7.054, 7.634], [5.436, 9.97, 14.98], [2.499, 4.345, 11.319], [6.503, 5.057, 11.356], [9.973, 4.476, 5.918], [5.132, 5.92, 11.294], [5.256, 7.287, 12.138], [5.882, 6.712, 7.462], [1.482, 6.985, 11.848], [8.288, 8.604, 11.6], [7.195, 10.391, 10.211], [1.796, 0.036, 7.766], [5.55, 1.588, 6.345], [4.544, 6.226, 8.22], [2.294, 7.763, 10.692], [3.195, 3.532, 8.312], [9.274, 6.958, 9.721], [0.866, 3.404, 13.628], [9.983, 2.763, 13.087], [7.988, 3.22, 11.414], [1.057, 1.199, 8.66], [6.973, 10.341, 8.671], [4.412, 6.795, 5.336], [4.245, 4.676, 7.838], [9.366, 8.758, 5.484], [4.045, 2.17, 8.421], [3.927, 4.967, 11.801], [7.913, 9.271, 6.064], [8.308, 4.665, 6.24], [7.144, 5.593, 5.437], [2.264, 9.379, 8.811], [1.356, 2.484, 14.87], [2.872, 6.86, 6.056], [5.365, 10.351, 8.313], [4.813, 6.391, 9.782], [7.734, 9.245, 7.713], [4.012, 9.5, 11.235], [6.051, 6.814, 5.85], [2.012, 3.281, 12.449], [7.751, 3.126, 6.214], [7.573, 10.034, 11.724], [10.038, 9.616, 9.917], [4.573, 8.97, 14.008], [3.43, 5.554, 15.534], [1.903, 3.441, 7.3], [0.058, 7.725, 11.871], [0.908, 4.65, 6.777], [1.341, 5.472, 11.299], [4.925, 8.838, 12.418], [0.64, 10.018, 6.795], [0.274, 8.526, 6.304], [4.538, 0.976, 7.463], [0.42, 0.526, 10.055], [1.712, 7.989, 5.666], [8.373, 0.757, 12.407], [6.406, 4.308, 19.902], [2.126, 5.783, 21.843], [10.02, 2.073, 19.404], [10.099, 2.288, 21.636], [3.139, 5.966, 18.144], [2.127, 9.284, 21.846], [2.836, 2.417, 19.731], [1.295, 5.819, 19.007], [4.042, 3.981, 19.778], [9.55, 7.016, 16.873], [9.082, 0.49, 19.837], [3.593, 9.282, 23.243], [6.257, 0.54, 22.142], [7.372, 2.291, 21.844], [4.844, 5.789, 21.659], [6.257, 7.537, 22.142], [6.399, 0.158, 20.03], [4.888, 0.536, 23.616], [1.578, 7.6, 19.964], [7.703, 4.04, 23.66], [7.957, 9.402, 19.748], [7.859, 6.827, 15.857], [1.111, 3.908, 19.961], [7.37, 9.289, 21.847], [1.533, 9.661, 17.909], [3.592, 2.282, 23.244], [8.849, 2.288, 23.224], [10.142, 7.538, 23.591], [7.701, 0.54, 23.659], [10.098, 5.787, 21.636], [3.591, 5.783, 23.241], [4.844, 9.288, 21.66], [4.136, 8.676, 18.74], [7.517, 3.193, 17.605], [2.444, 7.532, 23.66], [9.533, 8.946, 17.37], [2.445, 4.033, 23.659], [4.888, 7.534, 23.617], [1.013, 0.533, 22.124], [4.826, 9.556, 16.457], [4.034, 7.561, 17.049], [1.012, 4.033, 22.122], [7.653, 3.649, 15.711], [2.444, 0.532, 23.664], [8.185, 5.673, 19.773], [8.849, 5.787, 23.224], [8.391, 0.017, 16.536], [2.367, 2.941, 17.876], [10.143, 4.034, 23.592], [9.805, 6.51, 18.956], [10.14, 0.537, 23.592], [4.888, 4.036, 23.618], [0.757, 5.798, 17.031], [4.845, 2.29, 21.661], [1.273, 0.879, 19.99], [2.504, 8.024, 15.914], [2.453, 9.46, 19.53], [7.299, 7.462, 20.048], [2.127, 2.281, 21.846], [5.412, 10.486, 18.249], [1.012, 7.534, 22.122], [8.848, 9.287, 23.224], [0.957, 9.512, 16.036], [7.371, 5.788, 21.845], [5.086, 0.996, 14.51], [6.458, 1.48, 17.378], [7.702, 7.537, 23.658], [6.257, 4.038, 22.142], [10.098, 9.287, 21.636], [0.618, 4.887, 14.176], [8.818, 3.7, 19.278], [5.354, 3.939, 17.82], [7.007, 6.309, 16.757], [4.812, 2.237, 14.898], [5.701, 6.565, 16.81], [0.1, 7.691, 15.307], [2.226, 7.115, 13.249], [7.354, 4.25, 13.44], [2.34, 0.415, 15.501], [9.08, 1.832, 17.544], [1.648, 6.374, 14.994], [7.146, 9.422, 17.958], [3.77, 0.718, 19.259], [3.52, 4.217, 16.928], [3.599, 2.494, 15.558], [6.891, 3.725, 14.591], [9.952, 0.122, 15.412], [7.256, 4.173, 12.071], [7.651, 5.504, 17.761], [7.042, 9.982, 15.184], [5.558, 3.338, 14.677], [2.367, 1.714, 15.306], [5.242, 4.133, 19.208]]}, "structure_after_r2SCAN": {"cell_angstrom": [10.5, 10.5, 29.0], "elements": "O Si Si Si O O O Si O O O O O O O Si O O Si Si O O Si O O Si O O Si O Si O Si O Si O O O Si O O O O O Si Si O O O Si O O O O Si O O Si O O O O O Si O Si O Si Si Si O O O O Hf O O O Hf Hf O Hf O Hf Hf O O Hf O O O O Hf O O O O Hf Hf O O O Hf O O Hf O O O O Hf O Hf Hf O O Hf Hf Hf O O O O O O O O O Hf O O Hf Hf Hf Hf O O O O Hf O O O O B B O O O O O O Sn O O Sn O B O B O O O B B", "tags": "000101011001010100111011011100010111100000010000100101010111101011000101121212111112222212121112122222221121222112121211212212111121221211222111111111111111111111111", "positions_angstrom": [[7.743, 0.365, 5.669], [9.655, 6.299, 8.288], [7.18, 1.645, 6.544], [9.502, 8.234, 10.666], [1.966, 5.513, 5.872], [2.64, 3.762, 9.831], [10.245, 7.582, 7.503], [2.557, 9.326, 10.431], [1.58, 0.017, 10.999], [6.762, 8.245, 5.475], [7.498, 1.3, 8.123], [9.934, 1.697, 10.619], [8.402, 5.485, 7.638], [6.141, 9.749, 12.534], [0.429, 5.288, 8.21], [8.96, 2.067, 11.862], [3.124, 0.401, 6.896], [3.268, 7.054, 7.634], [5.042, 9.932, 15.047], [2.388, 4.357, 11.303], [6.366, 5.001, 11.43], [9.973, 4.476, 5.918], [5.028, 5.904, 11.315], [5.145, 7.27, 12.163], [5.882, 6.712, 7.462], [1.375, 6.99, 11.85], [8.176, 8.556, 11.521], [7.111, 10.416, 10.224], [1.796, 0.036, 7.766], [5.55, 1.588, 6.345], [4.544, 6.226, 8.22], [2.258, 7.785, 10.76], [3.195, 3.532, 8.312], [9.246, 6.945, 9.709], [0.665, 3.417, 13.582], [9.829, 2.724, 13.026], [7.809, 3.128, 11.408], [1.057, 1.199, 8.66], [6.973, 10.341, 8.671], [4.412, 6.795, 5.336], [4.245, 4.676, 7.838], [9.366, 8.758, 5.484], [4.045, 2.17, 8.421], [3.791, 4.997, 11.823], [7.913, 9.271, 6.064], [8.308, 4.665, 6.24], [7.144, 5.593, 5.437], [2.264, 9.379, 8.811], [1.122, 2.541, 14.871], [2.872, 6.86, 6.056], [5.365, 10.351, 8.313], [4.779, 6.381, 9.791], [7.734, 9.245, 7.713], [3.974, 9.528, 11.211], [6.051, 6.814, 5.85], [1.853, 3.323, 12.45], [7.751, 3.126, 6.214], [7.476, 9.981, 11.719], [9.971, 9.617, 9.879], [4.321, 8.962, 13.961], [2.98, 5.498, 15.635], [1.903, 3.441, 7.3], [-0.026, 7.772, 11.853], [0.908, 4.65, 6.777], [1.24, 5.497, 11.242], [4.825, 8.827, 12.416], [0.64, 10.018, 6.795], [0.274, 8.526, 6.304], [4.538, 0.976, 7.463], [0.357, 0.524, 10.026], [1.712, 7.989, 5.666], [8.317, 0.675, 12.398], [5.863, 4.246, 20.019], [1.534, 5.692, 21.925], [9.479, 2.008, 19.489], [9.507, 2.197, 21.718], [2.691, 5.905, 18.248], [1.535, 9.193, 21.928], [2.282, 2.332, 19.804], [0.827, 5.73, 19.064], [3.519, 3.864, 19.867], [9.125, 6.955, 16.931], [8.545, 0.413, 19.918], [3.0, 9.192, 23.325], [5.665, 0.449, 22.223], [6.78, 2.2, 21.926], [4.252, 5.698, 21.741], [5.665, 7.447, 22.224], [5.834, 0.079, 20.122], [4.295, 0.446, 23.698], [1.046, 7.516, 20.03], [7.111, 3.949, 23.742], [7.408, 9.334, 19.857], [7.439, 6.684, 15.944], [0.554, 3.813, 20.043], [6.777, 9.198, 21.928], [1.023, 9.581, 17.965], [3.0, 2.191, 23.325], [8.257, 2.197, 23.306], [9.549, 7.447, 23.673], [7.109, 0.45, 23.741], [9.506, 5.696, 21.718], [2.999, 5.692, 23.323], [4.252, 9.197, 21.742], [3.612, 8.624, 18.789], [7.005, 3.138, 17.684], [1.852, 7.441, 23.742], [9.032, 8.855, 17.453], [1.852, 3.942, 23.741], [4.296, 7.443, 23.699], [0.42, 0.442, 22.206], [4.379, 9.494, 16.493], [3.584, 7.493, 17.112], [0.42, 3.942, 22.204], [7.262, 3.565, 15.798], [1.852, 0.442, 23.746], [7.684, 5.593, 19.864], [8.257, 5.696, 23.306], [7.952, -0.049, 16.659], [1.832, 2.915, 17.957], [9.551, 3.944, 23.674], [9.317, 6.368, 19.005], [9.548, 0.447, 23.674], [4.296, 3.946, 23.7], [0.342, 5.759, 17.09], [4.253, 2.199, 21.742], [0.73, 0.78, 20.073], [2.099, 7.992, 15.943], [1.922, 9.385, 19.595], [6.8, 7.376, 20.134], [1.535, 2.191, 21.928], [4.891, 10.435, 18.313], [0.42, 7.443, 22.204], [8.256, 9.196, 23.306], [0.542, 9.481, 16.068], [6.779, 5.697, 21.927], [4.688, 0.954, 14.572], [5.925, 1.446, 17.473], [7.11, 7.446, 23.74], [5.665, 3.948, 22.224], [9.505, 9.197, 21.718], [0.3, 4.88, 14.122], [8.257, 3.604, 19.407], [4.851, 3.886, 17.916], [6.549, 6.218, 16.838], [4.445, 2.185, 15.017], [5.253, 6.526, 16.861], [-0.314, 7.645, 15.36], [2.007, 7.054, 13.308], [7.042, 3.97, 13.474], [1.906, 0.393, 15.561], [8.578, 1.77, 17.645], [1.253, 6.361, 14.998], [6.638, 9.382, 18.057], [3.224, 0.652, 19.309], [3.034, 4.162, 17.022], [3.266, 2.401, 15.759], [6.527, 3.598, 14.652], [9.512, 0.079, 15.533], [7.048, 4.033, 12.102], [7.118, 5.399, 17.871], [6.636, 9.941, 15.291], [5.176, 3.286, 14.773], [2.021, 1.691, 15.382], [4.72, 4.056, 19.304]]}, "run_times": ["melt and quench of 2 cells with the learned potential PET-MAD, 64 runs (165 atoms): 3,891 to 7,274 s each on 4 vCPUs (AMD EPYC).", "r²SCAN relaxation, 127 runs (165 atoms): 132 to 909 s each on 16 vCPUs (AMD EPYC, Intel Xeon).", "HSE06 single point, 4 runs (165 atoms): 714 to 772 s each on 16 vCPUs (Intel Xeon)."]}